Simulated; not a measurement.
{"formula": "Y6AgGe2S14", "space_group": "P1", "property": "magnetic ground state among collinear orders", "method": {"name": "r²SCAN", "program": "dft", "known_error": "On insulators without a U in our tests, it told rightly whether a magnet has a net moment or is an antiferromagnet in 124 of 135, missed measured ordered moments by 0.4 μB on average, and gave an order to 9 of 22 that really have none. Its competing phases and elements may have used any of our builds. Put on one zero, their energies agreed within 0.13 meV per atom in nine of ten, but about one magnetic run in fifty ended in another state."}, "notes": ["The moments are spins alone, and a site's is that within a sphere whose radius is about 0.4 of its atom's shortest bond.", "A label such as S5 counts that element's sites, in the structure's order."], "caution": "Some of these results are doubtful; see the notes after them.", "values": {"magnetic_order": "antiferromagnetic", "kind_of_order_is_decided_in_this_method": true, "net_moment_μB_per_formula_unit": 0.0, "site_moments_μB": {"Ag": [0.22, -0.22], "S5": [0.13, -0.13], "S4": [0.13, -0.13], "S13": [0.12, -0.12], "S12": [0.11, -0.11]}, "list_of_orders_from_another_structure_or_filling": [{"order": "the ground state's order (spins opposed in none of the Ag–Ag pairs at 5.81 Å, all at 9.75 Å and all at 9.87 Å)", "energy_meV_per_magnetic_atom": -3.9}, {"order": "spins opposed in none of the Ag–Ag pairs at 5.81 Å, all at 9.75 Å and none at 9.87 Å", "energy_meV_per_magnetic_atom": -2.6}, {"order": "spins opposed in all of the Ag–Ag pairs at 5.81 Å, all at 9.75 Å and all at 9.87 Å", "energy_meV_per_magnetic_atom": -1.1}, {"order": "spins opposed in none of the Ag–Ag pairs at 5.81 Å, none at 9.75 Å and all at 9.87 Å", "energy_meV_per_magnetic_atom": -0.4}, {"order": "parallel spins", "energy_meV_per_magnetic_atom": 0}]}, "structure": {"cell": {"a": 5.81, "b": 9.755, "c": 9.868, "alpha": 60.74, "beta": 89.52, "gamma": 89.94}, "sites": [["Ag", "1a", 0, 0, 0], ["Y", "1a", 0.2899, 0.6461, 0.1331], ["Y", "1a", 0.2934, 0.1322, 0.219], ["Y", "1a", 0.2959, 0.2247, 0.6342], ["Y", "1a", 0.7895, 0.3577, 0.8617], ["Y", "1a", 0.7907, 0.8687, 0.7747], ["Y", "1a", 0.7949, 0.7736, 0.3613], ["Ge", "1a", 0.3698, 0.6699, 0.6651], ["Ge", "1a", 0.876, 0.3319, 0.3313], ["S", "1a", 0.0352, 0.4809, 0.4182], ["S", "1a", 0.0361, 0.0973, 0.4743], ["S", "1a", 0.0364, 0.4204, 0.098], ["S", "1a", 0.2395, 0.2525, 0.8964], ["S", "1a", 0.2399, 0.9029, 0.8441], ["S", "1a", 0.2553, 0.8354, 0.2686], ["S", "1a", 0.4995, 0.3366, 0.3256], ["S", "1a", 0.5268, 0.5812, 0.8986], ["S", "1a", 0.5319, 0.5182, 0.5818], ["S", "1a", 0.5319, 0.9047, 0.5221], ["S", "1a", 0.7441, 0.1652, 0.7287], ["S", "1a", 0.7587, 0.0959, 0.1561], ["S", "1a", 0.7621, 0.7456, 0.0959], ["S", "1a", 0.9937, 0.6654, 0.6683]], "relaxed_in": "r²SCAN", "starting_structure": "a calculated one from the Materials Project"}, "ground_state": {"method": "r²SCAN", "program": "dft", "energy_above_hull_meV_per_atom": 24}, "notes_on_the_results": {"notes": ["By their coarse meshes of k-points, the list's energies can be several meV off.", "The runs in the list of orders had another structure, spin state or filling of the orbitals than the ground state, so their energies don't measure the coupling of its spins.", "The crystal's relaxation began in space group P3 with 23 atoms in the primitive cell, and didn't keep that symmetry.", "Spins are parallel out to 5.81 Å, and opposed in all of the Ag–Ag pairs at 9.75 Å and in all at 9.87 Å. The spins form alternating (011) layers, 8.5 Å apart.", "This is the lowest state found from 14 collinear starts. The list's distances and energies, per Ag, are from rougher runs with fewer k-points, on one structure close to the final one. With the two compared states relaxed and with the full k-points, this state lies 3.9 meV per Ag below parallel spins. The list leaves out further states, from −0.3 up.", "The starting structure's symmetry leaves electrons in a partly filled degenerate level, so strains that split it were tried too, and led to this state.", "Parallel spins gain 44 meV per Ag on leaving the crystal's symmetry, under which the electrons share a degenerate level's orbitals equally. That comes from filling some of those orbitals rather than others, together with the distortion, and mostly from the filling if the atoms hardly move. The comparison of the orders allows for it.", "In r²SCAN, a gap as narrow as this crystal's is often half the real one, or less."]}}